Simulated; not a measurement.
{"formula": "Hf2V4Al3C3", "space_group": "C2/c", "property": "Bader charges", "method": {"name": "r²SCAN, with Bader's analysis of the density", "program": "our DFT code", "known_error": "In our tests on over 100 crystals, our DFT code's and VASP's mean charges of an element differed by 0.01 e in the median, and by about 0.3 e at most, in perchlorates, where our DFT code's match a calculation with all the electrons."}, "notes": ["Sites are numbered by element in the order of the structure's list, and are given only where an element's atoms differ by 0.05 e or more.", "A Bader charge is not an oxidation state: in a salt it's usually smaller, and in an alloy it also counts how the atoms share the space.", "Our own script averages the atoms' charges, and gives any maximum of the density on a bond between two like atoms of a non-metal or metalloid to those atoms.", "Electrons between the atoms, as in an electride, count as an atom's unless the density has a maximum there.", "The values leave out spin–orbit coupling."], "values": {"mean_charges_e": {"Hf": 1.6, "V": 1.03, "Al": -0.55, "C": -1.9}, "charges_of_unlike_sites_e": {"Al1": -0.51, "Al2": -0.56}, "mean_basin_volumes_Å3": {"Hf": 14.0, "V": 10.2, "Al": 17.7, "C": 11.4}}, "structure": {"cell": {"a": 9.072, "b": 5.222, "c": 13.531, "beta": 103.07}, "sites": [["Hf", "8f", 0.0422, 0.0802, 0.8884], ["V", "8f", 0.1095, 0.4075, 0.0769], ["V", "8f", 0.2284, 0.4213, 0.4231], ["Al", "4e", 0, 0.4331, 0.25], ["Al", "8f", 0.242, 0.1569, 0.2516], ["C", "4c", 0.25, 0.25, 0], ["C", "8f", 0.0852, 0.2558, 0.5]], "relaxed_in": "r²SCAN", "starting_structure": "a calculated one from the Open Quantum Materials Database"}, "ground_state": {"method": "r²SCAN", "program": "our DFT code", "energy_above_hull_meV_per_atom": 0, "magnetic_order": "none"}, "run_times": {"this_property": ["Our DFT code, r²SCAN single point with Bader charges (24 atoms, 300 k-points): 63 s on 16 vCPUs (Intel Xeon)."]}}